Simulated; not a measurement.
{"material": "Sr₀.₅Pb₀.₅ZrO₃/Ca₀.₅Pb₀.₅Zr₀.₇₅Hf₀.₂₅O₃ on Sr₀.₅Pb₀.₅ZrO₃(001)", "family": "junctions of perovskite oxides", "design": {"substrate": "Sr0.5Pb0.5ZrO3", "face": "001", "first": "Sr0.5Pb0.5ZrO3", "second": "Ca0.5Pb0.5Zr0.75Hf0.25O3"}, "junction": "Sr₀.₅Pb₀.₅ZrO₃/Ca₀.₅Pb₀.₅Zr₀.₇₅Hf₀.₂₅O₃ on Sr₀.₅Pb₀.₅ZrO₃(001)", "structure": "perovskite", "substrate": "Sr₀.₅Pb₀.₅ZrO₃", "face": "(001)", "method": {"program": "dft", "version": "0.2.0 for most permittivities and relaxations of superlattices", "settings": "PAW at 520 eV. Each layer is relaxed in r²SCAN as a strained bulk crystal. Its band edges are those of a dielectric-dependent hybrid, which is PBE0 with its share of exact exchange set once to the inverse of the layer's electronic permittivity in r²SCAN. r²SCAN adds the shifts from a finer k-mesh and from spin–orbit coupling. The potentials at the atoms of an r²SCAN superlattice line up the two layers, whose middles are held while the interfaces relax, and the barriers are the mean of its two interfaces'."}, "check_against_measurements": {"summary": "The barrier for holes was compared with five measured junctions (Schafranek et al., 2011; Treske et al., 2015; Baniecki et al., 2017; Kim et al., 2019; Hoffmann et al., 2026), which are too few for a verdict. Two of the five are photoemission values that their authors think 0.3 and 0.4 eV too small, and two more junctions were left out since laboratories disagree. Its mean error was 0.58 eV in a value, more than the measured values' mean size of 0.34 eV, and 0.43 eV in a change between two junctions, which beats predicting no change (0.73 eV) only through one of the five. Two barriers calculated as 1.1 eV were measured as 0.16 and 0.30 eV, and one calculated as −0.54 eV as 0.15 eV. HSE06, which hadn't been chosen beforehand, did better on the same five, with 0.37 eV in a value and 0.16 eV in a change. The barrier for electrons did worse than predicting no change, with a mean error of 1.2 eV on six junctions, whose values were derived from valence offsets and gaps, or from tunnelling fits that their authors call underestimates (Kim et al., 2017 and 2019; Cho et al., 2021). Alloys and the gaps are unchecked.", "properties": {"barrier for holes": {"bar": "missed, with too few cases, an error in a change of 0.43 eV, against a bar of 0.35 and 0.73 for predicting no change, and an error in a value of 0.58 eV, against a bar of 0.17", "least_change_taken_as_resolved": "0.75 eV"}}, "failed": {"barrier for electrons": "an error in a change of 0.83 eV, against a bar of 0.13 and 0.27 for predicting no change"}}, "warnings": "An alloy is one small ordered cell, the interfaces are undoped, and the atoms don't vibrate. Whether a layer could be grown, or would relax its strain, separate or take another structure, is untested. Each bulk layer keeps a centre of inversion, so a ferroelectric is calculated unpolarised. The superlattice's free planes can polarise. In five junctions with a titanate, barring their moves in the plane changed the r²SCAN line-up by up to 0.05 eV. Relaxed in the DFT code's r²SCAN, eleven alloys' lattice constants lay from 0.1% below to 0.8% above the interpolated ones, so an alloy's strains can be out by that much. Two B cations in equal amounts are in rock-salt order, whose gap may be far from a random alloy's. The layers share an AO plane at one interface and a BO₂ plane at the other, and the barriers are the mean of the two. Those planes leave no charge even where the cations' valences differ, so any electron gas is left out.", "definitions": "The barrier for electrons is the second layer's conduction edge less the first's, and that for holes is the first's valence edge less the second's. Of the four methods, the last is the result, and the only one that the check against measurements speaks of. The substrate only sets the lattice in the plane. Strain is positive under tension, against a lattice that in an alloy is interpolated linearly between calculated ones.", "barriers_from_the_first_layer_into_the_second_eV": {"r²SCAN": {"electrons": 0.127, "holes": -0.124}, "HSE06": {"electrons": 0.163, "holes": -0.144}, "dielectric-dependent hybrid": {"electrons": 0.167, "holes": -0.131}, "that hybrid with spin–orbit coupling": {"electrons": 0.26, "holes": -0.13}}, "calculated_alignment": "staggered (type II)", "layers": [{"material": "Sr₀.₅Pb₀.₅ZrO₃", "is_an_ordered_model_of_an_alloy": true, "strains_along_the_cell_vectors_in_the_plane_percent": [0.0, 0.0], "principal_strains_in_the_plane_percent": [-0.0, -0.0], "strain_along_the_growth_percent": -0.02, "mean_bonds_A": {"Zr–O": 2.104}, "mean_B_O_B_angles_degrees": {"in the plane": 156.7, "across the plane": 156.7}, "electronic_permittivity_r2scan": 5.03, "share_of_exact_exchange": 0.199, "orbitals_of_the_edges_r2scan": {"valence": {"O 2p": 0.769, "Pb 6s": 0.223}, "conduction": {"O 2s": 0.007, "O 2p": 0.017, "Zr 4d": 0.914, "Pb 6p": 0.059}}, "gap_eV": {"r²SCAN": 3.428, "HSE06": 4.171, "dielectric-dependent hybrid": 4.491, "that hybrid with spin–orbit coupling": 4.31}, "structure_before_relaxing_A": {"symbols": ["O", "O", "O", "O", "O", "O", "O", "O", "O", "O", "O", "O", "Zr", "Zr", "Zr", "Zr", "Sr", "Pb", "Sr", "Pb"], "cell": [[5.829, 0.0, 0.0], [0.0, 5.829, 0.0], [0.0, 0.0, 8.243]], "positions": [[1.311525, 1.602975, -0.206086], [4.226025, 1.311525, 0.206086], [1.602975, 4.517475, -0.206086], [4.517475, 4.226025, 0.206086], [0.291434, 0.0, 2.06075], [2.623066, 2.9145, 2.06075], [1.311525, 1.602975, 4.327586], [4.226025, 1.311525, 3.915414], [1.602975, 4.517475, 4.327586], [4.517475, 4.226025, 3.915414], [-0.291434, 0.0, 6.18225], [3.205934, 2.9145, 6.18225], [0.0, 0.0, 0.0], [2.9145, 2.9145, 0.0], [0.0, 0.0, 4.1215], [2.9145, 2.9145, 4.1215], [2.9145, 0.0, 2.06075], [0.0, 2.9145, 2.06075], [2.9145, 0.0, 6.18225], [0.0, 2.9145, 6.18225]]}, "structure_after_relaxing_A": {"symbols": ["O", "O", "O", "O", "O", "O", "O", "O", "O", "O", "O", "O", "Zr", "Zr", "Zr", "Zr", "Sr", "Pb", "Sr", "Pb"], "cell": [[5.829, 0.0, 0.0], [0.0, 5.829, 0.0], [0.0, 0.0, 8.241311]], "positions": [[1.281213, 1.635212, 7.886947], [4.148702, 1.237045, 0.275885], [1.680298, 4.591955, 7.965426], [4.547787, 4.193788, 0.354364], [0.420765, 0.078386, 2.060328], [2.498506, 2.981388, 2.060328], [1.281213, 1.635212, 4.47502], [4.148702, 1.237045, 3.84477], [1.680298, 4.591955, 4.396541], [4.547787, 4.193788, 3.766291], [5.408235, -0.078386, 6.180983], [3.330494, 2.847612, 6.180983], [0.0, -0.0, -0.0], [2.9145, 2.9145, -0.0], [0.0, -0.0, 4.120655], [2.9145, 2.9145, 4.120655], [2.942526, -0.152872, 2.060328], [-0.050668, 2.826402, 2.060328], [2.886474, 0.152872, 6.180983], [0.050668, 3.002598, 6.180983]]}}, {"material": "Ca₀.₅Pb₀.₅Zr₀.₇₅Hf₀.₂₅O₃", "is_an_ordered_model_of_an_alloy": true, "strains_along_the_cell_vectors_in_the_plane_percent": [1.36, 1.36], "principal_strains_in_the_plane_percent": [1.36, 1.36], "strain_along_the_growth_percent": -0.92, "mean_bonds_A": {"Zr–O": 2.114, "Hf–O": 2.096}, "mean_B_O_B_angles_degrees": {"in the plane": 153.1, "across the plane": 149.2}, "electronic_permittivity_r2scan": 4.98, "share_of_exact_exchange": 0.201, "orbitals_of_the_edges_r2scan": {"valence": {"O 2p": 0.758, "Pb 6s": 0.23, "Pb 6p": 0.007}, "conduction": {"O 2p": 0.018, "Zr 4d": 0.891, "Hf 5d": 0.046, "Pb 6p": 0.036}}, "gap_eV": {"r²SCAN": 3.43, "HSE06": 4.191, "dielectric-dependent hybrid": 4.527, "that hybrid with spin–orbit coupling": 4.44}, "structure_before_relaxing_A": {"symbols": ["O", "O", "O", "O", "O", "O", "O", "O", "O", "O", "O", "O", "Zr", "Zr", "Zr", "Hf", "Ca", "Pb", "Ca", "Pb"], "cell": [[5.829, 0.0, 0.0], [0.0, 5.829, 0.0], [0.0, 0.0, 8.067526]], "positions": [[1.311525, 1.602975, -0.201692], [4.226025, 1.311525, 0.201692], [1.602975, 4.517475, -0.201692], [4.517475, 4.226025, 0.201692], [0.291445, 0.0, 2.016881], [2.623055, 2.9145, 2.016881], [1.311525, 1.602975, 4.235455], [4.226025, 1.311525, 3.832071], [1.602975, 4.517475, 4.235455], [4.517475, 4.226025, 3.832071], [-0.291445, 0.0, 6.050644], [3.205945, 2.9145, 6.050644], [0.0, 0.0, 0.0], [2.9145, 2.9145, 0.0], [0.0, 0.0, 4.033763], [2.9145, 2.9145, 4.033763], [2.9145, 0.0, 2.016881], [0.0, 2.9145, 2.016881], [2.9145, 0.0, 6.050644], [0.0, 2.9145, 6.050644]]}, "structure_after_relaxing_A": {"symbols": ["O", "O", "O", "O", "O", "O", "O", "O", "O", "O", "O", "O", "Zr", "Zr", "Zr", "Hf", "Ca", "Pb", "Ca", "Pb"], "cell": [[5.829, 0.0, 0.0], [-0.0, 5.829, 0.0], [0.008044, 0.006063, 8.058462]], "positions": [[1.284029, 1.643221, 7.684677], [4.124493, 1.214228, 0.425067], [1.712551, 4.620834, 7.633395], [4.553016, 4.191842, 0.373785], [0.592618, 0.016603, 2.01576], [2.457405, 3.158529, 2.022883], [1.301426, 1.631702, 4.397535], [4.132205, 1.234501, 3.611773], [1.704839, 4.600562, 4.446689], [4.535618, 4.203361, 3.660927], [5.244426, -0.010541, 6.042702], [3.379639, 2.676534, 6.035579], [0.0, -0.0, 0.0], [2.9145, 2.9145, 0.0], [0.004022, 0.003031, 4.029231], [2.918522, 2.917531, 4.029231], [2.972704, -0.228835, 2.023182], [-0.09178, 2.802577, 2.018672], [2.86434, 0.234897, 6.03528], [0.099825, 3.032486, 6.03979]]}}], "superlattice": {"thicknesses_A": {"Ca₀.₅Pb₀.₅Zr₀.₇₅Hf₀.₂₅O₃": 22.2, "Sr₀.₅Pb₀.₅ZrO₃": 26.8}, "atoms_held": [1, 3, 6, 8, 11, 14, 17, 20, 23, 26, 29, 31, 34, 36, 39, 42, 45, 48, 51, 53, 56, 59, 63, 66, 70, 73, 76, 79, 82, 85, 89, 92, 95, 98, 102, 105, 108, 111, 115, 118], "structure_before_relaxing_A": {"symbols": ["O", "O", "O", "O", "O", "O", "O", "O", "O", "O", "O", "O", "O", "O", "O", "O", "O", "O", "O", "O", "O", "O", "O", "O", "O", "O", "O", "O", "O", "O", "O", "O", "O", "Zr", "Zr", "Zr", "Zr", "Zr", "Zr", "Zr", "Zr", "Hf", "Hf", "Hf", "Ca", "Ca", "Ca", "Pb", "Pb", "Pb", "Ca", "Ca", "Pb", "Pb", "Pb", "O", "O", "O", "O", "O", "O", "O", "O", "O", "O", "O", "O", "O", "O", "O", "O", "O", "O", "O", "O", "O", "O", "O", "O", "O", "O", "O", "O", "O", "O", "O", "O", "O", "O", "O", "O", "O", "O", "O", "Zr", "Zr", "Zr", "Zr", "Zr", "Zr", "Zr", "Zr", "Zr", "Zr", "Zr", "Zr", "Zr", "Sr", "Sr", "Sr", "Pb", "Pb", "Pb", "Sr", "Sr", "Sr", "Sr", "Pb", "Pb", "Pb"], "cell": [[5.829, 0.0, 0.0], [-0.0, 5.829, 0.0], [0.022121, 0.016673, 48.945031]], "positions": [[1.298106, 1.653831, 48.571246], [1.284029, 1.643221, 7.684677], [1.292073, 1.649284, 15.743139], [4.132537, 1.220291, 8.483529], [4.140581, 1.226354, 16.541991], [1.726628, 4.631444, 48.519964], [1.712551, 4.620834, 7.633395], [1.720595, 4.626897, 15.691857], [4.56106, 4.197905, 8.432247], [4.569104, 4.203968, 16.490709], [0.592618, 0.016603, 2.01576], [0.600662, 0.022666, 10.074222], [0.608706, 0.028729, 18.132684], [2.457405, 3.158529, 2.022883], [2.465449, 3.164592, 10.081345], [2.473493, 3.170655, 18.139807], [1.301426, 1.631702, 4.397535], [1.30947, 1.637765, 12.455997], [1.317514, 1.643828, 20.514459], [4.132205, 1.234501, 3.611773], [4.140249, 1.240564, 11.670235], [4.148293, 1.246627, 19.728697], [1.704839, 4.600562, 4.446689], [1.712883, 4.606625, 12.505151], [1.720927, 4.612688, 20.563613], [4.535618, 4.203361, 3.660927], [4.543662, 4.209424, 11.719389], [4.551706, 4.215487, 19.777851], [5.244426, 5.818459, 6.042702], [5.25247, 5.824522, 14.101164], [3.379639, 2.676534, 6.035579], [3.387683, 2.682597, 14.094041], [3.395727, 2.68866, 22.152503], [-0.0, 0.0, 0.0], [0.008044, 0.006063, 8.058462], [0.016088, 0.012126, 16.116924], [2.922544, 2.920563, 8.058462], [2.930588, 2.926626, 16.116924], [0.004022, 0.003031, 4.029231], [0.012066, 0.009094, 12.087693], [0.02011, 0.015157, 20.146155], [2.918522, 2.917531, 4.029231], [2.926566, 2.923594, 12.087693], [2.93461, 2.929657, 20.146155], [2.972704, 5.600165, 2.023182], [2.980748, 5.606228, 10.081644], [2.988792, 5.612291, 18.140106], [5.73722, 2.802577, 2.018672], [5.745264, 2.80864, 10.077134], [5.753308, 2.814703, 18.135596], [2.86434, 0.234897, 6.03528], [2.872384, 0.24096, 14.093742], [0.099825, 3.032486, 6.03979], [0.107869, 3.038549, 14.098252], [0.115913, 3.044612, 22.156714], [1.303334, 1.651885, 23.866734], [1.303334, 1.651885, 32.108045], [1.303334, 1.651885, 40.349356], [4.170823, 1.253718, 24.496983], [4.170823, 1.253718, 32.738294], [4.170823, 1.253718, 40.979605], [4.148702, 1.237045, 0.275885], [1.702419, 4.608628, 23.945213], [1.702419, 4.608628, 32.186524], [1.702419, 4.608628, 40.427835], [4.569908, 4.210461, 24.575462], [4.569908, 4.210461, 32.816773], [4.569908, 4.210461, 41.058084], [4.547787, 4.193788, 0.354364], [0.442886, 0.095059, 26.281426], [0.442886, 0.095059, 34.522737], [0.442886, 0.095059, 42.764048], [2.520627, 2.998061, 26.281426], [2.520627, 2.998061, 34.522737], [2.520627, 2.998061, 42.764048], [1.303334, 1.651885, 28.696118], [1.303334, 1.651885, 36.937429], [1.303334, 1.651885, 45.17874], [4.170823, 1.253718, 28.065868], [4.170823, 1.253718, 36.307179], [4.170823, 1.253718, 44.54849], [1.702419, 4.608628, 28.617639], [1.702419, 4.608628, 36.85895], [1.702419, 4.608628, 45.100261], [4.569908, 4.210461, 27.987389], [4.569908, 4.210461, 36.2287], [4.569908, 4.210461, 44.470011], [5.430356, 5.767287, 22.16077], [5.430356, 5.767287, 30.402081], [5.430356, 5.767287, 38.643392], [5.430356, 5.767287, 46.884703], [3.352615, 2.864285, 30.402081], [3.352615, 2.864285, 38.643392], [3.352615, 2.864285, 46.884703], [0.022121, 0.016673, 24.221098], [0.022121, 0.016673, 32.462409], [0.022121, 0.016673, 40.70372], [2.936621, 2.931173, 24.221098], [2.936621, 2.931173, 32.462409], [2.936621, 2.931173, 40.70372], [2.9145, 2.9145, 0.0], [0.022121, 0.016673, 28.341753], [0.022121, 0.016673, 36.583064], [0.022121, 0.016673, 44.824375], [2.936621, 2.931173, 28.341753], [2.936621, 2.931173, 36.583064], [2.936621, 2.931173, 44.824375], [2.964647, 5.692801, 26.281426], [2.964647, 5.692801, 34.522737], [2.964647, 5.692801, 42.764048], [5.800453, 2.843075, 26.281426], [5.800453, 2.843075, 34.522737], [5.800453, 2.843075, 42.764048], [2.908595, 0.169545, 22.16077], [2.908595, 0.169545, 30.402081], [2.908595, 0.169545, 38.643392], [2.908595, 0.169545, 46.884703], [0.072789, 3.019271, 30.402081], [0.072789, 3.019271, 38.643392], [0.072789, 3.019271, 46.884703]]}, "structure_after_relaxing_A": {"symbols": ["O", "O", "O", "O", "O", "O", "O", "O", "O", "O", "O", "O", "O", "O", "O", "O", "O", "O", "O", "O", "O", "O", "O", "O", "O", "O", "O", "O", "O", "O", "O", "O", "O", "Zr", "Zr", "Zr", "Zr", "Zr", "Zr", "Zr", "Zr", "Hf", "Hf", "Hf", "Ca", "Ca", "Ca", "Pb", "Pb", "Pb", "Ca", "Ca", "Pb", "Pb", "Pb", "O", "O", "O", "O", "O", "O", "O", "O", "O", "O", "O", "O", "O", "O", "O", "O", "O", "O", "O", "O", "O", "O", "O", "O", "O", "O", "O", "O", "O", "O", "O", "O", "O", "O", "O", "O", "O", "O", "O", "Zr", "Zr", "Zr", "Zr", "Zr", "Zr", "Zr", "Zr", "Zr", "Zr", "Zr", "Zr", "Zr", "Sr", "Sr", "Sr", "Pb", "Pb", "Pb", "Sr", "Sr", "Sr", "Sr", "Pb", "Pb", "Pb"], "cell": [[5.829, 0.0, 0.0], [0.0, 5.829, 0.0], [0.022121, 0.016673, 48.945031]], "positions": [[1.280419, 1.651349, 48.570445], [1.284029, 1.643221, 7.684677], [1.288146, 1.653984, 15.738192], [4.132537, 1.220291, 8.483529], [4.13762, 1.223192, 16.541254], [1.644398, 4.563196, 48.575467], [1.712551, 4.620834, 7.633395], [1.72513, 4.63173, 15.695629], [4.56106, 4.197905, 8.432247], [4.571246, 4.203067, 16.491501], [0.586986, 0.019671, 2.015025], [0.600662, 0.022666, 10.074222], [0.608226, 0.037642, 18.123462], [2.453005, 3.142395, 2.026164], [2.465449, 3.164592, 10.081345], [2.46746, 3.155727, 18.129031], [1.298495, 1.633958, 4.39793], [1.30947, 1.637765, 12.455997], [1.3018, 1.639291, 20.501076], [4.128741, 1.229308, 3.607879], [4.140249, 1.240564, 11.670235], [4.130402, 1.241605, 19.770057], [1.707891, 4.60231, 4.440434], [1.712883, 4.606625, 12.505151], [1.634792, 4.543429, 20.499628], [4.539326, 4.199424, 3.655387], [4.543662, 4.209424, 11.719389], [4.497735, 4.246756, 19.775624], [5.244281, 5.816707, 6.041684], [5.25247, 5.824522, 14.101164], [3.379905, 2.675077, 6.035067], [3.387683, 2.682597, 14.094041], [3.354022, 2.840763, 22.1725], [-0.005039, -0.003846, -0.00068], [0.008044, 0.006063, 8.058462], [0.015415, 0.015711, 16.113615], [2.922544, 2.920563, 8.058462], [2.933315, 2.924262, 16.113608], [0.00329, 0.008507, 4.027459], [0.012066, 0.009094, 12.087693], [0.016137, 0.009089, 20.132903], [2.921613, 2.914073, 4.028972], [2.926566, 2.923594, 12.087693], [2.914607, 2.91647, 20.139463], [2.971213, 5.589297, 2.024807], [2.980748, 5.606228, 10.081644], [2.983328, 5.602027, 18.125862], [5.744119, 2.829266, 1.99546], [5.745264, 2.80864, 10.077134], [5.757906, 2.832866, 18.151484], [2.864326, 0.23374, 6.034442], [2.872384, 0.24096, 14.093742], [0.10157, 3.035222, 6.037283], [0.107869, 3.038549, 14.098252], [0.105335, 3.026653, 22.20094], [1.321949, 1.630845, 23.885531], [1.303334, 1.651885, 32.108045], [1.302844, 1.652576, 40.353256], [4.183299, 1.263753, 24.537359], [4.170823, 1.253718, 32.738294], [4.171677, 1.254284, 40.981605], [4.100635, 1.203263, 0.369828], [1.679455, 4.583048, 23.942448], [1.702419, 4.608628, 32.186524], [1.702682, 4.608903, 40.425697], [4.555414, 4.221785, 24.591095], [4.569908, 4.210461, 32.816773], [4.570802, 4.209667, 41.057237], [4.500565, 4.221252, 0.366736], [0.449113, 0.089665, 26.29343], [0.442886, 0.095059, 34.522737], [0.444821, 0.087777, 42.765234], [2.51633, 3.002547, 26.291482], [2.520627, 2.998061, 34.522737], [2.517845, 3.00318, 42.764687], [1.305119, 1.649587, 28.702505], [1.303334, 1.651885, 36.937429], [1.317798, 1.635375, 45.175807], [4.174745, 1.257382, 28.068248], [4.170823, 1.253718, 36.307179], [4.178944, 1.261839, 44.525512], [1.700318, 4.606566, 28.629641], [1.702419, 4.608628, 36.85895], [1.680707, 4.586621, 45.118506], [4.567084, 4.212622, 27.995501], [4.569908, 4.210461, 36.2287], [4.555444, 4.221992, 44.470382], [5.405405, 5.797021, 22.183151], [5.42743, 5.769145, 30.406323], [5.430356, 5.767287, 38.643392], [5.404563, 5.794054, 46.88567], [3.354637, 2.862192, 30.405826], [3.352615, 2.864285, 38.643392], [3.359129, 2.836083, 46.888948], [0.015246, 0.017612, 24.237002], [0.022121, 0.016673, 32.462409], [0.022433, 0.016956, 40.705278], [2.941922, 2.925146, 24.232391], [2.936621, 2.931173, 32.462409], [2.936332, 2.931267, 40.705085], [2.893097, 2.900605, -0.003656], [0.022196, 0.015536, 28.348654], [0.022121, 0.016673, 36.583064], [0.015217, 0.019918, 44.827076], [2.935007, 2.931039, 28.347434], [2.936621, 2.931173, 36.583064], [2.9431, 2.926055, 44.826844], [2.961926, 5.691411, 26.295992], [2.964647, 5.692801, 34.522737], [2.963271, 5.691442, 42.761093], [5.796801, 2.843896, 26.294954], [5.800453, 2.843075, 34.522737], [5.801648, 2.848348, 42.762555], [2.894323, 0.155014, 22.18092], [2.908752, 0.169988, 30.407208], [2.908595, 0.169545, 38.643392], [2.89581, 0.159351, 46.881464], [0.071805, 3.016519, 30.406506], [0.072789, 3.019271, 38.643392], [0.102356, 3.033019, 46.864516]]}}, "run_times": ["r²SCAN relaxation of a strained layer in the DFT code, 4 runs (20 atoms): 25 to 168 s each on 16 vCPUs (AMD EPYC, Intel Xeon).", "r²SCAN bands and permittivity of a strained layer in the DFT code, 2 runs (20 atoms): 75 to 217 s each on 16 vCPUs (AMD EPYC, Intel Xeon).", "r²SCAN, HSE06, dielectric-dependent hybrid and spin–orbit levels of a strained layer in the DFT code, 2 runs (20 atoms): 150 to 869 s each on 16 vCPUs (AMD EPYC, Intel Xeon).", "r²SCAN relaxation of the superlattice (120 atoms): 375 s on 16 vCPUs (Intel Xeon)."]}